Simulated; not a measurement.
{"formula": "Ba3Co2RuO9", "space_group": "Cm", "property": "a calculation that gave no result", "of": {"calculation": "a slab", "settings": {"faces": 3, "most_electrons": 3000, "hybrid_electrons": 1650, "states": true, "thickness": 12, "hybrid": true}, "face": "(1 1 0)"}, "method": {"name": "a slab, for the crystal as relaxed in r²SCAN+U (U = 2.3 eV on Co)", "program": "dft"}, "notes": ["The remaining notes are on the crystal's structure and ground state.", "r²SCAN+U can choose the wrong magnetic order, or give one to a crystal that really has none.", "With a U, an order of the d orbitals can distort a crystal far more than it really does."], "caution": "The crystal's structure or ground state is in some doubt; see the notes after the results.", "structure": {"cell": {"a": 9.864, "b": 5.681, "c": 7.787, "beta": 114.71}, "sites": [["Ba", "2a", 0, 0, 0], ["Ba", "2a", 0.2104, 0, 0.6295], ["Ba", "2a", 0.4349, 0, 0.2996], ["Co", "2a", 0.7212, 0, 0.1603], ["Co", "2a", 0.8366, 0, 0.5038], ["Ru", "2a", 0.5985, 0, 0.7969], ["O", "2a", 0.5134, 0, 0.9864], ["O", "2a", 0.7202, 0, 0.6573], ["O", "2a", 0.9253, 0, 0.3304], ["O", "4b", 0.2055, 0.2819, 0.3276], ["O", "4b", 0.2375, 0.279, 0.9891], ["O", "4b", 0.4702, 0.2518, 0.6581]], "relaxed_in": "r²SCAN+U (U = 2.3 eV on Co)", "starting_structure": "a guess, made by putting other elements into another crystal's structure, and relaxing or resizing it with learned potentials"}, "ground_state": {"method": "r²SCAN+U", "program": "dft", "energy_above_hull_meV_per_atom": 10, "magnetic_order": "antiferromagnetic"}, "notes_on_the_results": {"notes": ["The slab of (1 1 0) gave no values. A run needed more time or memory than it was given.", "The remaining notes are on the crystal's structure and ground state.", "The crystal's structure is within 0.1 Å of space group R3m.", "The crystal's relaxation began in space group R3m with 15 atoms in the primitive cell, and didn't keep that symmetry.", "Against the structure on which the magnetic orders were first compared, the lowest one's relaxation shifts atoms by up to 0.06 Å.", "The crystal has moments on Ru, which has no U, and in our tests on such compounds the gap in r²SCAN+U was typically a third of HSE06's.", "The ground state leaves out spin–orbit coupling, which is strong on Ru, and can change or remove the moments, and with them the order and any gap."]}, "run_times": {"this_calculation": ["The learned potential PET-OMat, first guess at the structure, which DFT may not use (30 atoms): 12 s on 4 vCPUs (AMD EPYC).", "The learned potential PET-OMat, screening and relaxations of candidate slabs, 5 runs: from 70 s (at most 96 atoms, 1 face) to 4.5 min (at most 96 atoms, 9 faces) on 16 vCPUs, summing to 13 min.", "r²SCAN+U single point, 7 runs (spin-polarised): from 25 s (30 atoms, 36 k-points) to 32 min (150 atoms, 6 k-points, cell with vacuum) on 16 vCPUs (AMD EPYC), summing to 51 min.", "r²SCAN+U single point, 3 runs (150 atoms, spin-polarised, cell with vacuum): from 11 min (6 k-points) to 75 min (35 k-points) on 32 vCPUs (AMD EPYC), summing to 2.5 h.", "r²SCAN+U single point, with its SCF unconverged, 3 runs (90 atoms, 12 k-points, spin-polarised, cell with vacuum): 73 min to 2.0 h each on 16 vCPUs (AMD EPYC), summing to 4.9 h.", "r²SCAN+U single point, unfinished (90 atoms, 12 k-points, spin-polarised, cell with vacuum): 5.0 h on 32 vCPUs (AMD EPYC).", "r²SCAN+U single point, out of memory (90 atoms, 12 k-points, spin-polarised, cell with vacuum): 10 s on 32 vCPUs (AMD EPYC).", "r²SCAN+U single point with band energies (30 atoms, 24 k-points, bands at 1 k-point, spin-polarised): 24 s on 16 vCPUs (AMD EPYC).", "HSE06 single point with band energies (30 atoms, 24 k-points, bands at 4 k-points, spin-polarised): 4.0 min on 16 vCPUs (AMD EPYC).", "Together these used 337 vCPU-hours."]}}